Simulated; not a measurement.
{"series": "Core levels after adsorption of compounds of Hf on β-Si₃N₄(0001) with 6.0 F and 6.0 NH per nm²", "what_changes": "the ligands", "about": "These values are gathered from the members' own records, and the series may have further members that aren't given here. A pair of members is compared in the methods that have both. The methods disagree on it if two put it in opposite orders, each by more than any stated margin, and it's otherwise too close to tell if one is within that margin. Signs are counted likewise. A percentage is null where the mean size is within the margin. Agreement between methods doesn't show that they're right.", "quantities": [{"quantity": "Hf 4f7/2 binding energy from the clean face's vacuum level, in eV", "methods_and_checks": ["Plane-wave PAW DFT in VASP 6.6.1, as the difference of total energies with and without a core hole, corrected on a surface for the hole's periodic images. Each functional takes the same structure, which r²SCAN+rVV10 in our DFT code relaxed, mostly from a learned potential's proposal. Each element's binding energies are tied to one measured line, so the functionals' agreement on their size shows little, and it's their changes between members that test them. The runs have a frozen core, and on our test molecules r²SCAN's 2p shifts of Al, Si, P and S were on average 6 to 7% larger than all-electron PySCF's, by up to 0.6 eV, and some metals' were off by as large a share or more. A small shift whose initial- and final-state parts nearly cancel can be off by a larger one. A member with unlike atoms of an element gives the sort that its note names. Unless the quantity names an element, that atom can be of another element from one member to the next, as the one that binds comes first. Outside metals each face has its own zero, its vacuum level, so a change of binding energy between faces includes that of their potentials, and spectra wouldn't show it as it stands. Members can differ in their site and coverage, and their own records have the known errors."], "members": [{"member": "HfF4", "note": "4f7/2 of Hf in HfF4, bonded to 4 F, and to F of the surface; its sort is unchecked against measurements", "r²SCAN": 23.79, "HSE06": 23.84, "PBEsol": 23.38}, {"member": "HfCl4", "note": "4f7/2 of Hf in HfCl4, bonded to 4 Cl, and to F of the surface; its sort is unchecked against measurements", "r²SCAN": 23.15, "HSE06": 23.16, "PBEsol": 22.73}, {"member": "HfBr4", "note": "4f7/2 of Hf in HfBr4, bonded to 4 Br, and to F of the surface; its sort is unchecked against measurements", "r²SCAN": 22.87, "HSE06": 22.88, "PBEsol": 22.46}, {"member": "Hf(OMe)4", "note": "4f7/2 of Hf in Hf(OMe)4, bonded to 4 O, and to F of the surface; its sort is unchecked against measurements", "r²SCAN": 21.39, "HSE06": 21.41, "PBEsol": 21.05}], "agreement": {"margin": 0.1, "all methods": {"on_each_member's_sign": {"agree": 4, "disagree": 0}, "on_each_pair's_order": {"agree": 6, "disagree": 0}}, "HSE06 against r²SCAN": {"on_each_member's_sign": {"agree": 4, "disagree": 0}, "on_each_pair's_order": {"agree": 6, "disagree": 0}, "mean_difference": 0.0225, "mean_absolute_difference_as_percent_of_the_mean_size": 0.1, "mean_absolute_difference_in_changes_between_members_as_percent_of_their_mean_size": 1.7}, "PBEsol against r²SCAN": {"on_each_member's_sign": {"agree": 4, "disagree": 0}, "on_each_pair's_order": {"agree": 6, "disagree": 0}, "mean_difference": -0.395, "mean_absolute_difference_as_percent_of_the_mean_size": 1.7, "mean_absolute_difference_in_changes_between_members_as_percent_of_their_mean_size": 3.2}}}, {"quantity": "shift of the named atom's line from the free molecule's, in eV", "methods_and_checks": ["Plane-wave PAW DFT in VASP 6.6.1, as the difference of total energies with and without a core hole, corrected on a surface for the hole's periodic images. Each functional takes the same structure, which r²SCAN+rVV10 in our DFT code relaxed, mostly from a learned potential's proposal. Each element's binding energies are tied to one measured line, so the functionals' agreement on their size shows little, and it's their changes between members that test them. The runs have a frozen core, and on our test molecules r²SCAN's 2p shifts of Al, Si, P and S were on average 6 to 7% larger than all-electron PySCF's, by up to 0.6 eV, and some metals' were off by as large a share or more. A small shift whose initial- and final-state parts nearly cancel can be off by a larger one. A member with unlike atoms of an element gives the sort that its note names. Unless the quantity names an element, that atom can be of another element from one member to the next, as the one that binds comes first. Outside metals each face has its own zero, its vacuum level, so a change of binding energy between faces includes that of their potentials, and spectra wouldn't show it as it stands. Members can differ in their site and coverage, and their own records have the known errors."], "members": [{"member": "HfF4", "note": "4f7/2 of Hf in HfF4, bonded to 4 F, and to F of the surface; counted from free HfF4's Hf bonded to 4 F; its sort is unchecked against measurements", "r²SCAN": -1.42, "HSE06": -1.44, "PBEsol": -1.48}, {"member": "HfCl4", "note": "4f7/2 of Hf in HfCl4, bonded to 4 Cl, and to F of the surface; counted from free HfCl4's Hf bonded to 4 Cl; its sort is unchecked against measurements", "r²SCAN": -1.11, "HSE06": -1.1, "PBEsol": -1.15}, {"member": "HfBr4", "note": "4f7/2 of Hf in HfBr4, bonded to 4 Br, and to F of the surface; counted from free HfBr4's Hf bonded to 4 Br; its sort is unchecked against measurements", "r²SCAN": -1.01, "HSE06": -1.0, "PBEsol": -1.03}, {"member": "Hf(OMe)4", "note": "4f7/2 of Hf in Hf(OMe)4, bonded to 4 O, and to F of the surface; counted from free Hf(OMe)4's Hf bonded to 4 O; its sort is unchecked against measurements", "r²SCAN": -0.14, "HSE06": -0.14, "PBEsol": -0.15}], "agreement": {"margin": 0.1, "all methods": {"on_each_member's_sign": {"agree": 4, "disagree": 0}, "on_each_pair's_order": {"agree": 5, "disagree": 0, "too_close_to_tell": 1}}, "HSE06 against r²SCAN": {"on_each_member's_sign": {"agree": 4, "disagree": 0}, "on_each_pair's_order": {"agree": 5, "disagree": 0, "too_close_to_tell": 1}, "mean_difference": 0.0, "mean_absolute_difference_as_percent_of_the_mean_size": 1.1, "mean_absolute_difference_in_changes_between_members_as_percent_of_their_mean_size": 2.5}, "PBEsol against r²SCAN": {"on_each_member's_sign": {"agree": 4, "disagree": 0}, "on_each_pair's_order": {"agree": 5, "disagree": 0, "too_close_to_tell": 1}, "mean_difference": -0.0325, "mean_absolute_difference_as_percent_of_the_mean_size": 3.5, "mean_absolute_difference_in_changes_between_members_as_percent_of_their_mean_size": 4.3}}}]}